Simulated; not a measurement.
{"subject": "Diffusion of one Au adatom on α-quartz SiO₂(0001) with 9.7 geminal silanols per nm²", "series": ["Adatoms on α-quartz SiO₂(0001) with 9.7 geminal silanols per nm², in which the adatom changes"], "substrate": "The cell has H₂₈O₈₄Si₃₅ and one adatom, in 12.88 × 12.88 Å at 120°, and is 24.8 Å high. The slab was cut from the bulk crystal, with five planes of Si. Its lowest layers are held at the bulk's places, and their cut bonds are capped with OH. Its top was annealed with the learned potential PET-MAD-S 1.6, and r²SCAN+rVV10 then chose among several forms. Its lattice constants are r²SCAN+rVV10's. The clean slab was relaxed in each semilocal method, also from one random shake, which found nothing lower by over 0.02 eV.", "method": {"r²SCAN+rVV10": "Plane-wave PAW in the DFT code, with a cutoff of 570 eV (the middle of a smooth one), 2 × 2 k-points centred on Γ, Gaussian smearing of 0.01 eV extrapolated to zero, and a dipole correction. Spin is collinear, with a free moment. Each site and saddle is converged to 0.03 eV/Å on DFT's own forces, and each saddle's DFT curvature along its path is negative or nearly zero, unless a doubt says otherwise. Forces had an SCF tolerance of 1e-6 eV an atom, which is looser than the default. Each energy had the default, and the program's search for lower electronic states.", "rev-vdW-DF2": "Converged in the same way in the same cell, with a cutoff of 510 eV. r²SCAN+rVV10's points didn't give its barriers, so it had a search of its own, from those paths.", "PBEsol": "Converged in the same way in the same cell, with a cutoff of 510 eV. r²SCAN+rVV10's points didn't give its barriers, so it had a search of its own, from those paths.", "HSE06+D3(BJ)": "Single points on r²SCAN+rVV10's structures, at 510 eV, with the search for lower electronic states. D3 has its published weights, under which its coefficients can jump along a path, so the barriers are HSE06's without it. Only each route's highest saddle was repeated.", "search": "The learned potential PET-MAD-S v1.6.0, corrected to this case's 76 r²SCAN+rVV10 points, proposed the structures. From 14 unlike places it found 2 sites and traced 5 paths between sites. Exchange with the surface's atoms isn't covered. Every energy here is DFT's, but which sites a saddle joins, and the stability of each point in other directions, rest on that corrected potential. Two uncorrected potentials also relaxed starts on and between the surface's caps. DFT tried 4 proposals of theirs, which gave no site under the lowest until then. Routes that stop at a minimum beneath the surface weren't sought.", "left_out": "The energies have no zero-point or thermal part, and no spin–orbit coupling. The cell is neutral, and the surface has no defects but those named."}, "known_errors": ["Against 87 measured barriers on flat faces, mostly of metals, r²SCAN+rVV10's median error is 26% (0.08 eV), more often too high than too low, which misses our mark of 20%. Between cases that share an adatom or a substrate and differ by over 0.1 eV, it has the right order in 169 of 186 pairs, with a mean error of 47% of the mean difference. The measurements have errors too, and those of different laboratories sometimes differ severalfold. Only 9 of them aren't on metals (Ge(001), Si(001), TiO2(110), graphene), and there the median error is 31% (0.09 eV), or 26% in PBEsol.", "Against 26 measured adsorption energies of metal atoms, nearly all on metals, r²SCAN+rVV10's median error is 26% (0.53 eV; always guessing the measured median gives 15%), and it binds too strongly in 21. That misses our mark of 10%.", "A harder search from other starts, begun on another potential, was made for 19 random cases of this sort (4 slower ones, on the less symmetric faces above all, had not ended, and may do worse). It changed 1 of 18 barriers by over 0.03 eV (+0.12 eV), and 3 more had a value in only one of the searches. Rearranged structures are only met by chance, and it met one over 0.1 eV below the usual search's lowest in 4 of those cases. In one its lowest site was 0.1 eV (3%) lower.", "Thicker or wider slabs of this sort weren't tried with an adatom."], "meanings": "An adsorption energy is from the clean slab and the free atom, and is negative where the atom binds. A barrier for hopping is the highest saddle on the lowest route that was found from the adatom's lowest site to a copy of it, less that site's energy. A structure counts as rearranged, and not as a site, if an atom of the slab has left its place, or if the adatom lies over 2 Å below where it would touch the slab from above (by covalent radii). The capping O isn't counted in that height, so a site may lie between the caps or under them. At a site no such O has come off the slab. Hydrogen isn't counted in that height, and at a site the hydrogens may have turned, and one may have left its atom, by up to 4.2 Å.", "doubts": ["Some of these results are doubtful; see the notes after them."], "energies_eV": {"barrier for hopping, in the easiest direction": {"r²SCAN+rVV10": 0.121, "rev-vdW-DF2": 0.103, "HSE06": 0.022}, "barrier for hopping, in any other direction": {"r²SCAN+rVV10": 0.164, "rev-vdW-DF2": 0.11, "HSE06": 0.134}, "adsorption energy": {"r²SCAN+rVV10": -0.43, "rev-vdW-DF2": -0.27, "PBEsol": -0.396, "HSE06+D3(BJ)": -0.211}, "adsorption energy in a structure with a surface bond to H opened": {"r²SCAN+rVV10": -0.358, "rev-vdW-DF2": -0.051, "PBEsol": -0.24}}, "not_found": ["PBEsol has no barrier for hopping in the easiest direction, as its search ended with no route whose site and highest saddle it had both matched to converged ones."], "agreement_between_methods": ["The barrier for hopping spans 0.099 eV among these 3 methods, or 121% of their mean size.", "The adsorption energy spans 0.219 eV among these 4 methods, or 67% of their mean size.", "The adsorption energy in a structure with a surface bond to H opened spans 0.307 eV among these 3 methods, or 142% of their mean size.", "They agree on the sign of each energy that more than one of them gives."], "rates_per_second": {"about": "At 25, 100, 250 and 400 °C, for crossing one copy of that saddle from the site that its barrier counts from, by transition-state theory with no tunnelling or recrossing. Every method takes r²SCAN+rVV10's prefactors, which treat the adatom alone, on a held slab, as a quantum harmonic oscillator. The prefactors haven't been checked against measurements, and an error of 0.1 eV in a barrier changes a rate 49-fold at 25 °C and 5.6-fold at 400 °C.", "hopping, in the easiest direction": {"prefactor": "2.0e12, 1.9e12, 1.9e12, 1.9e12 (from vibrations of 0.5, 1.5 and 2.1 THz at the site, and 0.8 and 1.1 THz across the saddle)", "note": "The barrier is under 3 kT from 25 °C in HSE06, and from 250 °C in r²SCAN+rVV10 and rev-vdW-DF2. The motion is then no longer by separate hops, and the rate is only a scale.", "r²SCAN+rVV10": "1.8e10, 4.5e10, 1.3e11, 2.4e11", "rev-vdW-DF2": "3.5e10, 7.9e10, 2.0e11, 3.3e11", "HSE06": "8.3e11, 9.8e11, 1.2e12, 1.3e12", "fastest_over_slowest": "47, 22, 9, 5.5"}, "hopping, in any other direction": {"prefactor": "1.2e12, 1.2e12, 1.2e12, 1.2e12 (from vibrations of 0.5, 1.5 and 2.1 THz at the site, and 1.1 and 1.2 THz across the saddle)", "note": "The barrier is under 3 kT from 250 °C in rev-vdW-DF2 and HSE06, and from 400 °C in r²SCAN+rVV10. The motion is then no longer by separate hops, and the rate is only a scale.", "r²SCAN+rVV10": "2.0e9, 7.2e9, 3.1e10, 7.0e10", "rev-vdW-DF2": "1.6e10, 3.9e10, 1.0e11, 1.8e11", "HSE06": "6.5e9, 1.8e10, 6.1e10, 1.2e11", "fastest_over_slowest": "8.2, 5.4, 3.3, 2.5"}}, "routes_in_r²SCAN+rVV10": {"barrier for hopping, in the easiest direction": "On the corrected potential the route has 2 moves, of 2.7 and 2.4 Å, and advances by (-0.9, 4.8) Å.", "barrier for hopping, in any other direction": "On the corrected potential the route has 2 moves, of 5.0 and 2.4 Å, and advances by (3.7, 3.2) Å."}, "sites_and_saddles_in_r²SCAN+rVV10": {"lowest site": {"nearest_neighbours_A": "1 H at 2.12, 1 O at 2.31", "height_over_the_clean_slab's_outermost_atom_A": 1.79, "most_displaced_atom_of_the_slab_but_any_H_that_keeps_its_bond": "O, by 0.34 Å", "adatom's_Bader_charge_e": -0.03, "adatom's_Hirshfeld_moment_muB": 0.81, "cell's_moment_muB": 1.0, "highest_filled_and_lowest_empty_level_at_the_sampled_k_points_from_the_vacuum_eV": {"r²SCAN+rVV10": [-5.9, -4.44], "HSE06+D3(BJ)": [-5.88, -3.92]}, "atoms_around_the_adatom_A": "Au 0.00 0.00 0.00; H 1.78 0.31 -1.12; O -1.03 -0.16 -2.06; H -1.40 -1.08 -2.05; O 2.53 0.59 -1.70; Si -1.56 1.18 -2.81; O -1.54 -2.73 -1.85; O -2.44 2.13 -1.82; O -0.24 1.99 -3.27; H 2.71 2.25 -1.85"}, "saddle of the hop in the easiest direction": {"energy_over_the_lowest_site_eV": 0.121, "nearest_neighbours_A": "1 H at 2.58, 1 O at 2.72, 1 O at 3.07, 1 Si at 3.23", "height_over_the_clean_slab's_outermost_atom_A": 1.92, "most_displaced_atom_of_the_slab_but_any_H_that_keeps_its_bond": "O, by 0.14 Å", "adatom's_Bader_charge_e": -0.01, "adatom's_Hirshfeld_moment_muB": 0.85, "cell's_moment_muB": 1.0, "highest_filled_and_lowest_empty_level_at_the_sampled_k_points_from_the_vacuum_eV": {"r²SCAN+rVV10": [-6.02, -4.79], "HSE06+D3(BJ)": [-6.02, -4.25]}, "adatom's_rough_share_of_the_motion_along_the_path": 0.69, "atoms_around_the_adatom_A": "Au 0.00 0.00 0.00; H 1.60 -1.06 -1.72; O -0.64 -1.48 -2.19; O -2.25 0.71 -1.97; Si -1.31 -0.21 -2.94; O 2.54 -0.88 -1.88; H -1.04 -2.37 -2.03; O -0.03 0.65 -3.42; H 2.80 0.86 -1.99; H -1.87 2.45 -2.03; H -3.20 0.50 -1.96; H 0.55 3.66 -1.89"}, "saddle of the hop in another direction": {"energy_over_the_lowest_site_eV": 0.164, "nearest_neighbours_A": "1 H at 2.19, 1 O at 2.60, 1 H at 2.62, 1 O at 3.15, 1 O at 3.35, 1 O at 3.50, 1 H at 3.75, 1 Si at 3.78", "height_over_the_clean_slab's_outermost_atom_A": 1.76, "most_displaced_atom_of_the_slab_but_any_H_that_keeps_its_bond": "O, by 0.36 Å", "adatom's_Bader_charge_e": 0.01, "adatom's_Hirshfeld_moment_muB": 0.83, "cell's_moment_muB": 1.0, "highest_filled_and_lowest_empty_level_at_the_sampled_k_points_from_the_vacuum_eV": {"r²SCAN+rVV10": [-6.14, -4.9], "HSE06+D3(BJ)": [-6.15, -4.35]}, "adatom's_rough_share_of_the_motion_along_the_path": 0.83, "atoms_around_the_adatom_A": "Au 0.00 0.00 0.00; H 1.46 0.78 -1.44; O 1.07 -1.66 -1.69; H 0.12 -1.81 -1.90; O 1.97 1.35 -2.06; O -1.75 -1.93 -2.11; O -1.23 0.25 -3.26; H -0.68 3.25 -1.75; Si -2.48 -0.65 -2.78; O -3.39 0.23 -1.74; O 0.27 3.46 -1.75; Si 1.20 2.59 -2.77; H -2.17 -2.79 -1.90; H -3.04 2.01 -1.85; Si 2.11 -2.30 -2.77"}, "other site 1": {"energy_over_the_lowest_site_eV": 0.043, "nearest_neighbours_A": "1 H at 2.86, 1 H at 2.88, 1 H at 3.02, 1 H at 3.09, 1 O at 3.13, 1 O at 3.17, 1 O at 3.23, 2 O at 3.35, 1 O at 3.36, 1 Si at 3.44, 1 O at 3.47, 1 Si at 3.67", "height_over_the_clean_slab's_outermost_atom_A": 1.57, "most_displaced_atom_of_the_slab_but_any_H_that_keeps_its_bond": "O, by 0.04 Å", "adatom's_Bader_charge_e": 0.02, "adatom's_Hirshfeld_moment_muB": 0.83, "cell's_moment_muB": 1.0, "highest_filled_and_lowest_empty_level_at_the_sampled_k_points_from_the_vacuum_eV": {"r²SCAN+rVV10": [-6.14, -4.96]}, "atoms_around_the_adatom_A": "Au 0.00 0.00 0.00; H 0.13 2.40 -1.55; H 2.33 -0.41 -1.65; H 1.05 -2.38 -1.54; H -2.31 1.18 -1.69; O -2.64 -0.60 -1.58; O -0.45 -0.60 -3.08; O 1.08 2.61 -1.56; O 2.00 -2.19 -1.55; O 2.75 0.45 -1.87; O -1.89 2.04 -1.87; Si -1.70 -1.50 -2.58; O -0.97 -2.75 -1.87; Si 1.99 1.70 -2.57; H -3.59 -0.80 -1.58"}, "structure with a surface bond to H opened": {"found": "Apart from the search, by a relaxation that began with the atom inside such a bond. Here one O–H bond has gone from 0.97 to 2.65 Å, with that H 1.54 Å from the adatom. Any other method relaxed this structure.", "nearest_neighbours_A": "1 H at 1.54, 1 O at 2.14, 1 O at 2.23", "height_over_the_clean_slab's_outermost_atom_A": 1.17, "most_displaced_atom_of_the_slab_but_any_H_that_keeps_its_bond": "H, by 2.51 Å, with its neighbours 1 Au at 1.54 Å", "adatom's_Hirshfeld_moment_muB": 0.61, "atoms_around_the_adatom_A": "Au 0.00 0.00 0.00; H 0.99 -0.24 1.15; O 1.54 0.91 -1.18; O -1.68 0.15 -1.45; H -2.11 -0.75 -1.42; Si 2.38 -0.08 -2.13; H 1.84 2.49 -1.26; Si -2.31 1.48 -2.19; O -2.31 -2.39 -1.24; O -0.09 -2.40 -2.65; O 3.10 -1.35 -1.41; O -1.02 2.33 -2.64; H 2.68 -2.21 -1.24; O 1.46 -0.49 -3.42; O -3.22 2.37 -1.17; Si -1.35 -3.32 -2.19"}}, "in_the_other_searches": {"rev-vdW-DF2": {"lowest site": {"nearest_neighbours_A": "1 H at 2.17, 1 O at 2.39", "size_of_the_adatom's_moment_muB": 0.8}, "saddle of the easiest hop": {"nearest_neighbours_A": "1 H at 2.45, 1 H at 2.96, 2 O at 3.09, 1 O at 3.31, 1 O at 3.45, 1 H at 3.48, 1 H at 3.62, 1 Si at 3.66, 1 O at 3.82, 1 O at 3.83, 1 H at 3.93, 1 Si at 3.96", "size_of_the_adatom's_moment_muB": 0.83}}, "PBEsol": {"lowest site": {"nearest_neighbours_A": "1 H at 2.06, 1 O at 2.28", "size_of_the_adatom's_moment_muB": 0.78}}}, "clean_surface": {"band_edges_on_a_Γ_centred_3x3_mesh_from_the_vacuum_eV": {"r²SCAN+rVV10": [-8.37, -1.91], "HSE06+D3(BJ)": [-9.29, -1.64]}, "the_same_at_the_k_points_of_the_adatom's_runs,_which_can_miss_the_edges": {"r²SCAN+rVV10": [-8.36, -1.91], "HSE06+D3(BJ)": [-9.28, -1.64]}}, "free_atom": {"moment_muB": {"r²SCAN+rVV10": 1.0, "rev-vdW-DF2": 1.0, "PBEsol": 1.0, "HSE06+D3(BJ)": 1.0}}, "notes_on_the_results": {"doubts": ["The search's lowest site opens no bond of the surface's caps. A separate start, with the atom inside one of the surface's bonds to H, ended with one O–H bond open, 0.07 eV higher in r²SCAN+rVV10. That is only a local minimum, and other such structures, which can be far lower, weren't sought.", "The search in rev-vdW-DF2 ended with a site or path that DFT hadn't converged and that might change a barrier.", "The search in PBEsol stopped at its limit of paths or time, with rival routes untraced, so a barrier may be too high, and the direction that is called the easiest is only the easiest that was found."]}, "run_times": ["r²SCAN+rVV10 relaxation of a clean slab (147 atoms): 150 s on 16 vCPUs (AMD EPYC).", "search for sites and paths on the learned potential PET-MAD-S v1.6.0 (148 atoms): 487 s on 16 vCPUs (AMD EPYC).", "r²SCAN+rVV10 single points that steer the search in the DFT code, 23 runs (148 atoms): 80 to 584 s each on 16 vCPUs (AMD EPYC, AMD EPYC 9755, Intel Xeon, Intel Xeon 6975P-C).", "search for sites and paths on the learned potential PET-MAD-S v1.6.0, corrected to the DFT points so far, 15 runs (148 atoms): 310 to 5,929 s each on 16 vCPUs (AMD EPYC, Intel Xeon).", "r²SCAN+rVV10 points that settle a minimum, and its search for lower states, in the DFT code, 4 runs (148 atoms): 285 to 1,028 s each on 16 vCPUs (AMD EPYC, Intel Xeon).", "r²SCAN+rVV10 points that settle a saddle, and its search for lower states, in the DFT code, 5 runs (148 atoms): 340 to 840 s each on 16 vCPUs (AMD EPYC, Intel Xeon, Intel Xeon 6975P-C).", "search for sites between the caps, on the learned potential PET-MAD-S v1.6.0 (148 atoms): 162 s on 16 vCPUs (Intel Xeon).", "search for sites between the caps, on the learned potential PET-OMat-S v1.0.0 (148 atoms): 219 s on 16 vCPUs (AMD EPYC).", "r²SCAN+rVV10 single point of a clean slab, with the search for lower states, in the DFT code (147 atoms): 100 s on 16 vCPUs (AMD EPYC).", "r²SCAN+rVV10 states of a free atom in the DFT code (1 atoms): 41 s on 8 vCPUs (AMD EPYC).", "r²SCAN+rVV10 single point of a clean slab, for its band edges, in the DFT code (147 atoms): 8 s on one H200.", "rev-vdW-DF2 relaxation of a clean slab, 2 runs (147 atoms): 79 to 175 s each on 16 vCPUs (AMD EPYC).", "rev-vdW-DF2 points that settle a minimum, and its search for lower states, in the DFT code (148 atoms): 44 s on one H100.", "PBEsol relaxation of a clean slab, 2 runs (147 atoms): 68 to 172 s each on 16 vCPUs (AMD EPYC).", "PBEsol points that settle a minimum, and its search for lower states, in the DFT code, 8 runs (148 atoms): 38 to 125 s each on one H100.", "r²SCAN+rVV10 single points for the adatom's vibrations in the DFT code, 3 runs (148 atoms): 537 to 1,113 s each on 16 vCPUs (Intel Xeon, Intel Xeon 6975P-C).", "rev-vdW-DF2 single point of a clean slab, with the search for lower states, in the DFT code (147 atoms): 112 s on 16 vCPUs (AMD EPYC).", "rev-vdW-DF2 states of a free atom in the DFT code (1 atoms): 26 s on 8 vCPUs (AMD EPYC).", "rev-vdW-DF2 points that settle a minimum, and its search for lower states, in the DFT code, 3 runs (148 atoms): 374 to 2,284 s each on 16 vCPUs (Intel Xeon).", "rev-vdW-DF2 points that settle a saddle, and its search for lower states, in the DFT code, 10 runs (148 atoms): 179 to 1,745 s each on 16 vCPUs (AMD EPYC, AMD EPYC 9755, Intel Xeon, Intel Xeon 6975P-C).", "rev-vdW-DF2 single points that steer the search in the DFT code, 18 runs (148 atoms): 35 to 485 s each on 16 vCPUs (AMD EPYC, AMD EPYC 9755, Intel Xeon, Intel Xeon 6975P-C).", "PBEsol single point of a clean slab, with the search for lower states, in the DFT code (147 atoms): 172 s on 16 vCPUs (AMD EPYC).", "PBEsol states of a free atom in the DFT code (1 atoms): 11 s on 8 vCPUs (AMD EPYC).", "PBEsol points that settle a minimum, and its search for lower states, in the DFT code, 10 runs (148 atoms): 319 to 1,069 s each on 16 vCPUs (AMD EPYC, AMD EPYC 9755, Intel Xeon, Intel Xeon 6975P-C).", "PBEsol points that settle a saddle, and its search for lower states, in the DFT code, 11 runs (148 atoms): 151 to 1,526 s each on 16 vCPUs (AMD EPYC, AMD EPYC 9755, Intel Xeon, Intel Xeon 6975P-C).", "PBEsol single points that steer the search in the DFT code, 22 runs (148 atoms): 54 to 227 s each on 16 vCPUs (AMD EPYC, AMD EPYC 9755, Intel Xeon, Intel Xeon 6975P-C).", "search for sites and paths on the learned potential PET-OMAD-S v1.0.0, corrected to the DFT points so far, 11 runs (148 atoms): 1,168 to 21,529 s each on 16 vCPUs (AMD EPYC, Intel Xeon).", "PBEsol single points that steer the search in the DFT code, 35 runs (148 atoms): 10 to 19 s each on one H100.", "PBEsol points that settle a saddle, and its search for lower states, in the DFT code, 13 runs (148 atoms): 30 to 61 s each on one H100.", "HSE06+D3(BJ) single point of a clean slab, with the search for lower states, in the DFT code (147 atoms): 44 s on one H100.", "HSE06+D3(BJ) states of a free atom in the DFT code (1 atoms): 36 s on 8 vCPUs (AMD EPYC).", "HSE06+D3(BJ) single point of a clean slab, for its band edges, in the DFT code (147 atoms): 13 s on one H100.", "HSE06+D3(BJ) single points, with the search for lower states, in the DFT code (148 atoms): 2,313 s on 32 vCPUs (AMD EPYC)."]}